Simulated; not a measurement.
{"formula": "BaAg2Ga5", "space_group": "Immm", "property": "relaxed structure and formation energy", "method": {"name": "r²SCAN", "program": "dft", "known_error": "On alloys and other crystals with few anions or none in our tests, it missed measured formation enthalpies by 0.05 eV per atom and volumes by 1.5% on average. Its competing phases and elements may have used any of our builds. Put on one zero, their energies agreed within 0.13 meV per atom in nine of ten, but about one magnetic run in fifty ended in another state."}, "notes": ["The hull is built from a list of measured and predicted phases of these elements, in the same method. Most of those were relaxed by a learned potential and then loosely by DFT, which in a few left the potential's cell as it was.", "In our tests the cohesive energies of 22 transition metals missed by 0.4 eV per atom on average, and a compound carries its elements' errors in proportion.", "The states at the Fermi level are averaged over about 0.1 eV.", "A label such as Ga1 counts that element's sites, in the structure's order.", "The formation energy is relative to bcc Ba, fcc Ag and α-Ga.", "Our list of phases has no other structure of this formula, so none was compared."], "values": {"formation_energy_eV_per_atom": -0.223, "energy_above_hull_meV_per_atom": 99, "cohesive_energy_eV_per_atom": 2.97, "band_gap_eV": 0.0, "states_at_fermi_level_per_eV_per_atom": 0.34, "unenhanced_sommerfeld_coefficient_mJ_per_K2_per_mol_of_atoms": 0.79, "density_g_per_cm3": 6.91, "volume_Å3_per_atom": 21.08, "magnetic_order": "none", "dimensions_of_bonding": 3, "is_polar": false, "nearest_neighbours_Å": {"Ag–Ga": 2.57, "Ba–Ag": 3.46}, "neighbours": {"Ba": "4 Ag at 3.46 Å and 10 Ga (8 at 3.50 and 2 at 3.65 Å)", "Ag": "7 Ga (1 at 2.57, 2 at 2.64 and 4 at 2.82 Å) and 2 Ba at 3.46 Å", "Ga1": "2 Ag at 2.57 Å (180° apart), 8 Ga at 2.94 Å and 2 Ba at 3.65 Å [cuboctahedron]", "Ga2": "3 Ag (1 at 2.64 and 2 at 2.82 Å), 4 Ga (1 at 2.67, 1 at 2.83 and 2 at 2.94 Å) and 2 Ba at 3.50 Å [2 more Ga at 3.41 Å]"}, "lowest_mixture_of_other_formulas": [{"formula": "BaGa4", "space_group": "I4/mmm", "share_of_atoms": 0.625, "formation_energy_eV_per_atom": -0.509, "structure_is_from": "the Materials Project"}, {"formula": "Ag7Ga2", "space_group": "P-62m", "share_of_atoms": 0.321, "formation_energy_eV_per_atom": -0.014, "structure_is_by_analogy": true}, {"formula": "Ga", "share_of_atoms": 0.054}], "energy_above_that_mixture_meV_per_atom": 99}, "structure": {"cell": {"a": 4.402, "b": 7.309, "c": 10.483}, "sites": [["Ba", "2a", 0, 0, 0], ["Ag", "4j", 0.5, 0, 0.255], ["Ga", "2d", 0.5, 0, 0.5], ["Ga", "8l", 0, 0.1827, 0.365]], "relaxed_in": "r²SCAN", "before_relaxation": {"source": "a guess, made by putting other elements into a known structure and scaling its cell", "space_group": "C2/m", "cell": {"a": 11.341, "b": 7.592, "c": 4.346, "beta": 111.46}, "sites": [["Ba", "2a", 0, 0, 0], ["Ag", "4i", 0.2607, 0, 0.7558], ["Ga", "2b", 0, 0.5, 0], ["Ga", "8j", 0.1539, 0.3045, 0.6569]]}}, "notes_on_the_results": {"notes": ["DFT reaches this structure both by itself and after a learned potential has taken the relaxation's first steps. No distortion of lower symmetry was looked for, except any that an order of spins or orbitals brings, so the crystal may be unstable against one.", "The crystal's relaxation began in space group C2/m with 8 atoms in the primitive cell, and ended within 0.03 Å of the higher symmetry of space group Immm.", "No moments survive from a start with parallel spins."]}, "run_times": {"relaxation_and_ground_state": ["The learned potential PET-MAD, first guess at the structure, which DFT may not use (8 atoms): 12 s on 4 vCPUs (AMD EPYC).", "r²SCAN single point, 4 runs (8 atoms): from 13 s (60 k-points, spin-polarised) to 25 s (192 k-points, spin-polarised, light settings) on 4 vCPUs (Intel Xeon), summing to 64 s.", "r²SCAN relaxation, 2 runs (8 atoms): 13 s (224 k-points, 12 steps) and 19 s (540 k-points, 7 steps) on 16 vCPUs (AMD EPYC).", "r²SCAN relaxation (8 atoms, 80 k-points, 5 steps): 18 s on 4 vCPUs (Intel Xeon).", "r²SCAN single point with band energies (8 atoms, 288 k-points, bands at 374 k-points): 28 s on 16 vCPUs (Intel Xeon).", "Together these used 22 vCPU-minutes."]}}